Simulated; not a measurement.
{"step": "MoCl* + H* → Mo* + HCl*", "face": "Mo(321)", "about": "Part of a network of reactions for the thermal atomic layer deposition of Mo on itself. The slab was cut from the crystal at rev-vdW-DF2's lattice (a = 3.149 Å), and is 8.2 Å thick, with its lowest 45% of atoms held. It has narrow (110) terraces, between close-packed steps. In rev-vdW-DF2's tests of this slab with Cl, CO and an adatom, a finer k-mesh than the energies' moved an energy of adsorption by up to 0.02 eV (0.9%), a wider cell (where the site was the same) by 0.010 eV (0.5%), and more held layers by 0.007 eV (0.4%), where the percentages are of those energies' mean size.", "method": "Plane-wave PAW DFT in our DFT code. rev-vdW-DF2 made the structures and vibrations, from starts that learned potentials proposed, and r²SCAN+rVV10, optB88-vdW and RPBE are single points on those structures. optB88-vdW is close kin to rev-vdW-DF2, so their agreement shows little, and RPBE has no dispersion, so it binds large fragments too weakly. A star marks what is adsorbed. Each fragment is alone in its cell on a clean face, where a film that grows is crowded and rough. Energies are electronic, with no zero-point energy unless they say so. The slab is Mo66, with its lowest 30 atoms held, in a cell of 1.11 nm² by 25 Å, with a dipole correction. Its k-mesh is 2×2 shifted for structures and 3×3 for energies, which are extrapolated from a Gaussian smearing of 0.2 eV. Each energy had a search for lower electronic states. rev-vdW-DF2's also tested for a magnet, and the other methods have spin only where it found one. Wavenumbers are with the slab held still, so by the reduced mass the stretch of a bond to one of its atoms is too low, by up to about half where that atom is much the lighter. Reactants and products are each at their lowest found, and apart, from runs that aren't among those timed here. Atoms count as bonded within 1.22 times the sum of their covalent radii plus 0.1 Å, and hollows of different stacking aren't told apart.", "search": "The learned potential PET-MAD began 36 scans and 80 guesses with the bonds half made, and refined the lowest. DFT tried 1 of the lowest paths, and a lower one may exist. Moves between sites and conformers are taken to be faster than the step. One calculator jumped between all these structures, which is the likely cause of any warning on its trajectory's energy.", "known_errors": ["Against 15 barriers of small molecules on Ru, Rh, Ir and NiAl, derived from measurements (three are those of functionals that match molecular beams, one of them RPBE), the mean absolute error was 0.41 eV (46% of the mean size) in rev-vdW-DF2, 0.50 (55%) in r²SCAN+rVV10, 0.35 (39%) in optB88-vdW and 0.16 (18%) in RPBE. On average rev-vdW-DF2 put the 7 from the gas 0.56 eV (77%) too low, the 5 splittings on the surface 0.29 eV (31%) too low and the 3 recombinations 0.28 eV (22%) too high. In rev-vdW-DF2, 29 differences between them of over 0.2 eV (0.87 on average) were 58% off, and 86% had the right sign. So rev-vdW-DF2 missed our pass mark (0.2 eV and 25%, with differences under 50% off and 85% right in sign). RPBE met it. Trends between faces are barely tested. No measured case had a halogen, a precursor or a large ligand, or was on Mo or a silicide.", "In all 26 whole reactions that were checked against tabulated enthalpies (of metal halides, carbonyls and RuO₄), all four methods put the way from the gaseous precursor to the film too far uphill, by a mean 1.6 to 1.9 eV a molecule (47% to 57% of the mean size). Their spread doesn't show this error, and how it's shared among the steps is unknown.", "A random 162 steps were searched again on PET-MAD alone, about three times as hard and from another seed. In rev-vdW-DF2 its top was over 0.1 eV lower (about 14% of a typical barrier) in 24, and that much higher in 11. Only 10 of the lower ones were converged saddles that lead to the products, and those were at most 0.5 eV lower.", "As a test of the program alone, VASP made r²SCAN+rVV10 single points on the same structures for 1099 steps of smaller fragments without spin. Its barriers differed from our DFT code's by a mean 0.004 eV (0.6% of their mean size), and by at most 0.03."], "outcome": "On the lowest proposed path DFT couldn't converge this step's saddle, so the barrier is only an estimate, which may be too high or too low. The top is no stationary point: DFT relaxed it with its reacting coordinates held where PET-MAD's path was highest, and with springs on any other bond within the adsorbate that was about to part. ", "reaction_energy_eV": {"rev-vdW-DF2": 2.7, "r²SCAN+rVV10": 2.95, "optB88-vdW": 2.72, "RPBE": 2.66, "range": "0.29 eV, 11% of their mean size (0.25 eV without RPBE)", "signs": "agree"}, "in_rev-vdW-DF2": {"apart": {"MoCl*": "Mo to 6 Mo; Cl to 2 Mo", "H*": "H to 2 Mo", "Mo*": "Mo to 6 Mo", "HCl*": "Cl to 2 Mo"}, "at_the_top": {"bonds_to_the_slab_Å": {"Mo1–Mo(s)": [2.39, 2.53, 2.74, 2.88, 2.97, 3.07], "Cl2–Mo(s)": [2.61, 2.65], "H3–Mo(s)": [2.06]}, "own_bonds_Å": {"Cl2–H3": 1.47}, "bader_charge_e": -0.68, "bader_charges_e": {"Mo1": -0.13, "Cl2": -0.49, "H3": -0.07}, "work_function_eV": {"clean": 4.45, "with_it": 4.32}, "d_band_centre_of_the_bonded_atoms_when_clean_eV": -0.2, "largest_move_of_a_slab_atom_Å": 0.1, "wavenumbers_cm-1": "356i 158i 40 86 111 183 213 385 1068", "structure_Å": "Mo1 0.00 0.00 0.70; Cl2 -3.32 -2.53 1.82; H3 -2.69 -3.49 0.90; Mo(s) -0.93 0.14 -1.50; Mo(s) 1.12 -1.77 -1.41; Mo(s) 0.04 2.52 -0.67; Mo(s) 2.02 0.65 -0.68; Mo(s) -2.94 -0.63 0.07; Mo(s) -0.88 -2.51 0.04; Mo(s) -3.90 -3.08 -0.71"}}, "notes": ["In rev-vdW-DF2, r²SCAN+rVV10, optB88-vdW, RPBE the top lies below the reactants or the products, so the barrier is only the rise to the higher of those."], "run_times": ["a search for a fragment's poses with the learned potential PET-MAD (68 atoms): 179 s on 16 vCPUs (AMD EPYC).", "a search for a step's saddles with the learned potential PET-MAD (69 atoms): 1,528 s on 16 vCPUs (AMD EPYC).", "rev-vdW-DF2 search for a saddle and its ends in our DFT code, with the learned potential PET-MAD choosing the steps (69 atoms): 370 s on 16 vCPUs (AMD EPYC).", "rev-vdW-DF2 relaxation of a slab in our DFT code (66 atoms): 29 s on 16 vCPUs (AMD EPYC).", "rev-vdW-DF2 single point on a slab in our DFT code, with a search for lower electronic states, 3 runs (66 to 69 atoms): 16 to 449 s each on 16 vCPUs (AMD EPYC).", "r²SCAN+rVV10 single point on a slab in our DFT code, with a search for lower electronic states, 2 runs (66 to 69 atoms): 117 to 218 s each on 16 vCPUs (AMD EPYC).", "optB88-vdW single point on a slab in our DFT code, with a search for lower electronic states, 2 runs (66 to 69 atoms): 36 to 75 s each on 16 vCPUs (AMD EPYC).", "RPBE single point on a slab in our DFT code, with a search for lower electronic states, 2 runs (66 to 69 atoms): 34 to 66 s each on 16 vCPUs (AMD EPYC).", "rev-vdW-DF2 force constants of an adsorbate by finite differences in our DFT code (69 atoms): 390 s on 16 vCPUs (AMD EPYC)."]}